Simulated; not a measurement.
{"film": "amorphous In–Ga–Zn oxide (In:Ga:Zn = 2:1:3)", "defect": "one added H", "method": "Plane-wave PAW DFT in VASP 6.6.1, with the potentials In_d, Ga_d_GW, Zn, O and H, at 450 eV, in a periodic amorphous cell of about 72 metal atoms, made self-consistent at the one k-point (¼, ¼, ¼). Each run begins with a rough one in PBEsol, which in a charged cell gives a BRMIX warning, as it starts from neutral atoms. Every run is a single point at a structure that r²SCAN relaxed in our DFT code, in a cell that a learned potential had quenched. A defect's structure is a minimum from a search about one site. It needn't be the lowest there, nor its charge the stable one. The cell has one defect for about 100 O, and a uniform background cancels any charge. Its O are matched to the perfect film's by the least movement, which also names any vacant site, and a distance from the defect is from the nearest of that site and its H. r²SCAN and LAK are meta-GGAs, and HSE06 is a screened hybrid. A shift is a core electron's binding energy, as XPS sees it, less its element's mean in the perfect cell. An initial-state shift has no hole, and is that of the depth of r²SCAN's 1s level, for the metals too. A shift with the hole comes from the cost in total energy of taking an electron from one atom's O 1s, In 3d, Ga 2p or Zn 2p shell and out of the cell, while the valence electrons relax, without spin, and the atoms and the other core electrons are held. That cost less the 1s level's depth is set against its mean over eight O, or two atoms of that metal, drawn at random from the perfect cell, and the difference is added to the initial-state shift. A defect's cell is aligned with the perfect one on the levels of the half of the atoms that lie furthest from the defect. The atoms described are any hydroxyl's O, the nearest metal to any H on metal and, where electrons are trapped, the nearby metal or pair of metals whose spheres gain most s electrons in r²SCAN. Beside an H, those must also match the metals that hold the electrons in our DFT code. If that leaves no O or no metal, the most changed one is added, which is that within 4 Å whose 1s level the defect moves most, up or down. In, Ga and Zn count as bonded to O within 2.65, 2.35 and 2.5 Å, and to H within 2.45, 2.2 and 2.25, and H to O within 1.3.", "film's_making": "The film is modelled by 7 cubic, periodic and stoichiometric cells of 162 atoms, with no surface and no hydrogen of their own. A learned potential cooled each from a melt, at 10 K/ps from 1,900 to 700 K, at no pressure. 3 more of this film's cells were dropped for beginning to crystallise. r²SCAN relaxed the cells to zero pressure, though a cube keeps a shear stress of about 1 GPa, and aged them: it put a vacancy (neutral, and +2) or a proton at each O, or a hydride beside each metal atom, relaxed, undid that and relaxed again, and kept any form that was over 0.04 eV lower with no O–O or metal–metal bond. A wider search can still find lower ones. A sputtered or ALD film isn't made so, and its structure may differ.", "known_errors": "An initial-state shift can have the wrong sign beside a defect: in our first 450 or so defects, r²SCAN's hole added 0.4 to 1.0 eV at a hydroxyl, and took 0.3 to 1.0 eV from a metal with trapped electrons, 0.2 ± 0.1 from a hydride's metal and 0.1 ± 0.2 from an O beside a vacancy. Beside a charged defect that was alone, with no free carriers, the shifts would be roughly 0.2 eV higher for each positive charge and lower for each negative one, which can be 100% of them, and that isn't added. The few drawn atoms leave the zero of the shifts with a hole unsure by about 0.04 eV, or 8% of a shift of 0.5 eV. In five defects' cells, a cutoff of 600 eV or four k-points moved r²SCAN's shifts by at most 0.01 eV, or 2% of their mean size. Between gases, such shifts were within about 5% of those of PySCF with all electrons, though each metal had only two or three gases. No larger cell was tried, and no second code has repeated a film.", "lab_check": "Against hydroxyls' measured O 1s shifts in eight crystalline hydroxides and oxyhydroxides, r²SCAN's were 14% (0.16 eV) off on average, mostly too small, which passes our bar of 25%. LAK's and HSE06's were 12% off. In amorphous InGaZnO₄, ZnGa₂O₄ and ZnAl₂O₄, seven separations of O 1s from a metal's line, less the same in that metal's own oxide, were 92% (0.23 eV) off in r²SCAN, which misses that bar, though the sources themselves scatter by 0.1 to 0.3 eV. The shifts of metal–metal bonds in GaSe and InSe had the right sign and were 33% too small, but are too few for a test. No shift at a vacancy or a hydride was checked.", "series": "XPS shifts: added H atoms in amorphous In–Ga–Zn oxide (In:Ga:Zn = 2:1:3)", "cell": {"name": "cell 6, site 119", "atoms_with_no_defect": "In24 Ga12 Zn36 O90", "side_Å": 12.56, "film's_density_g/cm³": 6.06}, "charge": "+1", "hydrogen_is": "a hydroxyl", "atoms_within_4_Å_of_the_defect_or_described_below,_by_their_numbers_in_this_cell,_xyz_in_Å": "H 162: 0.00 0.00 0.00; O 141: -0.11 -0.67 -0.79; O 120: 0.37 1.01 1.03; In 11: 1.94 -0.74 -1.12; Zn 66: -0.87 -2.27 0.27; Zn 36: -1.36 1.95 0.87; Zn 69: -2.13 -0.28 -1.39; Zn 63: 0.27 0.00 2.69; O 157: -1.97 1.68 -1.05; Zn 41: -0.29 1.86 -2.09; O 140: -0.79 -1.65 2.14; Zn 58: 2.22 1.53 1.15; O 131: 1.68 1.22 -2.18; O 151: -2.64 -1.53 0.03; O 119: 1.89 -2.41 0.61; O 142: 3.36 0.10 0.26; Zn 38: -2.72 -0.93 2.02; O 105: -2.74 1.13 1.92; O 92: 2.03 -1.18 2.88; O 85: -2.06 -1.25 -3.12; O 123: -0.19 -3.96 -0.47", "atoms": [{"line": "O 1s of atom 141", "is": "a hydroxyl's O", "neighbours_(and_how_many_O_each_metal_has)": "Zn at 2.06 Å (4 O), In at 2.08 Å (5 O), Zn at 2.14 Å (5 O); H at 1.037 Å", "from_the_defect_Å": 1.04, "in_the_perfect_film": "Zn at 2.04 Å (4 O), Ga at 2.06 Å (5 O), In at 2.08 Å (6 O), Zn at 2.13 Å (5 O)", "moved_from_there_Å": 0.94, "initial-state_shift_in_r²SCAN_eV": 0.57, "of_which_the_change_from_the_perfect_film_eV": 0.83, "shift_with_the_hole_eV": {"r²SCAN": 1.05, "LAK": 1.15, "HSE06": 1.06}}, {"line": "In 3d of atom 11", "is": "the most changed metal within 4 Å", "neighbours": "O at 2.06, 2.08, 2.16, 2.25 and 2.40 Å; nearest metal Zn at 3.23 Å", "from_the_defect_Å": 2.36, "in_the_perfect_film": "O at 2.08, 2.19, 2.20, 2.28, 2.29 and 2.48 Å; nearest metal Zn at 3.05 Å", "moved_from_there_Å": 0.39, "initial-state_shift_in_r²SCAN_eV": 0.67, "of_which_the_change_from_the_perfect_film_eV": 0.38, "shift_with_the_hole_eV": {"r²SCAN": 0.66, "LAK": 0.68, "HSE06": 0.69}}], "other_atoms_within_4_Å": {"columns": "the atom (and its neighbours), its distance from the defect in Å, its initial-state shift in r²SCAN, and the change in that from the perfect film, in eV", "rows": ["O 120 (Zn3, was InZn3) 1.49 0.01 -0.22", "Zn 66 (4 O) 2.45 0.00 0.18", "Zn 36 (4 O) 2.53 -0.02 -0.21", "Zn 69 (5 O) 2.56 -0.48 0.09", "Zn 63 (5 O, was 4 O) 2.71 -0.23 -0.10", "O 157 (GaZn3) 2.79 0.24 -0.04", "Zn 41 (4 O) 2.81 0.04 0.09", "O 140 (InZn3) 2.81 -0.47 0.05", "Zn 58 (4 O) 2.93 0.40 -0.03", "O 131 (InGaZn2) 3.01 0.56 0.11", "O 151 (InZn3) 3.05 -0.60 0.06", "O 119 (In3Zn) 3.12 -0.35 -0.02", "O 142 (InGaZn2) 3.38 0.89 0.17", "Zn 38 (5 O) 3.52 -0.48 0.04", "O 105 (In2Zn2) 3.54 -0.07 -0.05", "O 92 (InZn3) 3.72 -0.74 0.01", "O 85 (InGaZn2) 3.94 0.54 0.47", "O 123 (InGaZn2) 3.99 0.61 0.17"]}, "initial-state_shifts_in_r²SCAN_of_the_cell's_89_O_other_than_a_hydroxyl's": {"mean_change_from_the_perfect_film_of_the_11_within_4_Å_eV": 0.06, "greatest_eV": {"here": 0.99, "at_the_same_sites_in_the_perfect_film": 0.96}, "number_over_+0.8_eV": {"here": 2, "at_the_same_sites_in_the_perfect_film": 1}}, "rough_addition_to_the_shifts_beside_the_defect_if_it_were_alone,_with_no_background_or_free_carriers,_as_a_point_charge_in_the_film's_calculated_static_permittivity_eV": 0.18, "mean_seconds_for_one_hole_on_16_vCPUs,_with_the_last_two_starting_from_r²SCAN's_orbitals": {"the start in PBEsol": 271, "r²SCAN": 410, "LAK": 502, "HSE06": 2960}, "run_times": ["r²SCAN ground state, with core levels and field gradients, in VASP, 2 runs (162 to 163 atoms): 612 to 740 s each on 16 vCPUs (AMD EPYC, Intel Xeon).", "single points with a core hole in r²SCAN, then LAK, then HSE06, in VASP, 2 runs (163 atoms): 3,513 to 4,776 s each on 16 vCPUs (AMD EPYC).", "LAK ground state, with core levels and field gradients, in VASP (163 atoms): 814 s on 16 vCPUs (AMD EPYC).", "HSE06 ground state, with core levels and field gradients, in VASP (163 atoms): 3,287 s on 16 vCPUs (Intel Xeon)."]}